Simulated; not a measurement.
{"formula": "MgFeV(P2O7)2", "space_group": "P1", "property": "refractive index and optical absorption", "method": {"name": "r²SCAN+U by independent particles, moved to HSE06's gap, without excitons, local fields, phonons or spin–orbit coupling", "program": "dft", "known_error": "We have no test on magnets, and in our tests on 54 other crystals with direct gaps over 1.2 eV, it missed the refractive index measured below the gap by 3% on average."}, "notes": ["In a magnet one shift for all transitions is crude, and those within an ion's own shell, which colour many such crystals, are missing.", "The onsets share the error of HSE06's gap. In our tests on 44 magnetic insulators of 3d metals, HSE06 missed the measured gap, mostly an edge of absorption, by 0.7 eV on average, and was usually too wide.", "The remaining notes are on the crystal's structure and ground state.", "In our tests on oxides, the gap in r²SCAN with a U missed measured ones by 0.5 eV on average, and was about as often too wide as too narrow.", "r²SCAN+U can choose the wrong magnetic order, or give one to a crystal that really has none."], "caution": "The crystal's structure or ground state is in some doubt; see the notes after the results.", "structure": {"cell": {"a": 4.849, "b": 6.981, "c": 8.017, "alpha": 91.5, "beta": 90.49, "gamma": 112.46}, "sites": [["Mg", "1a", -0.1758, -0.0242, 0.0025], ["Fe", "1a", 0.5921, 0.9026, 0.4], ["V", "1a", 0.1623, 0.4607, 0.8789], ["P", "1a", -0.0253, 0.654, 0.2114], ["P", "1a", 0.2035, 0.1151, 0.6076], ["P", "1a", 0.5525, 0.2412, 0.0983], ["P", "1a", 0.7931, 0.7078, 0.7095], ["O", "1a", 0.1275, 0.6504, 0.0474], ["O", "1a", 0.1827, 0.6914, 0.3583], ["O", "1a", 0.2898, 0.3178, 0.7048], ["O", "1a", 0.2508, 0.2448, 0.0472], ["O", "1a", 0.467, 0.0583, 0.5681], ["O", "1a", 0.5314, 0.0464, 0.1869], ["O", "1a", 0.592, 0.6909, 0.861], ["O", "1a", 0.6475, 0.6966, 0.5419], ["O", "1a", 0.7135, 0.4284, 0.2262], ["O", "1a", 0.7459, 0.2461, 0.946], ["O", "1a", 0.8148, 0.8045, 0.2011], ["O", "1a", 0.9826, 0.581, 0.7164], ["O", "1a", 1.0033, 0.0952, 0.458], ["O", "1a", 1.0117, 0.951, 0.7489]], "relaxed_in": "r²SCAN+U (U = 2.5 eV on Fe and 1 eV on V)", "starting_structure": "a calculated one from the Alexandria database"}, "values": {"refractive_index_at_long_wavelengths": 1.7, "electronic_permittivity": 2.89, "refractive_index_at_589_nm": 1.73, "refractive_index_at_589_nm_by_polarisation": {"at 53° from b": 1.68, "at 44° from c": 1.73, "at 43° from b": 1.76}, "birefringence_at_long_wavelengths": 0.069, "birefringence_at_589_nm": 0.077, "abbe_number": 30, "onset_of_direct_absorption_at_1_per_μm_eV": 3.01, "onset_above_band_gap_eV": 0.02, "onset_of_direct_absorption_at_10_per_μm_eV": 4.53, "direct_absorption_at_589_nm_per_μm": 0, "efficiency_of_an_ideal_solar_cell_0.5_μm_thick_by_direct_absorption_percent": 1.7}, "ground_state": {"method": "r²SCAN+U", "program": "dft", "energy_above_hull_meV_per_atom": 37, "magnetic_order": "antiferromagnetic"}, "notes_on_the_results": {"notes": ["Every transition is moved up by 1.30 eV, which makes the least direct gap 3.00 eV, as in HSE06. That is also its band gap, to within 0.02 eV.", "The transition across r²SCAN+U's least direct gap is forbidden or nearly so: its Kane energy 2|p|²/m is under 0.01 eV. No transition at that point up to 3.0 eV higher has a mean Kane energy of 1 eV.", "Some polarisation reaches 1 per μm at 3.00 eV, and each has done so by 4.33 eV. But they don't all reach it at once until 4.54 eV.", "Up to 10 eV, the mean ε₂, smoothed by 0.1 eV, has peaks of 0.92 at 4.6 eV, 1.1 at 5.2 eV, 1.2 at 6.2 eV and 1.2 at 8.9 eV.", "Sunlight (AM1.5G) offers 1.9 mA/cm² above the band gap of 2.99 eV, of which a film 500 nm thick on a mirror, with no reflection at its front, absorbs 0.7. With only the radiative loss of a perfect absorber with that gap, a film's efficiency would be 1.7%.", "The remaining notes are on the crystal's structure and ground state.", "The crystal's relaxation moved far from the starting structure."]}, "run_times": {"this_property": ["HSE06 single point with band energies (42 atoms, 18 k-points, bands at 7 k-points, spin-polarised): 1.9 min on 32 vCPUs (AMD EPYC).", "r²SCAN+U single point with independent-particle optics (42 atoms, 90 k-points, 45-point k-mesh for the optics, 277 bands, k·p interpolation between the k-points, spin-polarised): 4.2 min on 16 vCPUs (AMD EPYC).", "r²SCAN+U single point with independent-particle optics (42 atoms, 90 k-points, 1 k-point for the optics, 77 empty bands, spin-polarised): 6.0 min on 16 vCPUs (AMD EPYC).", "Together these used 3.7 vCPU-hours."]}}